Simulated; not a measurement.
{"material": "GdSi on ZnTe(001)", "family": "semiconductors under one contact", "design": {"semiconductor": "ZnTe", "face": "(001)", "contact": "GdSi"}, "name": "GdSi on ZnTe(001)", "semiconductor": "ZnTe", "semiconductor_face": "(001)", "contact": "GdSi", "contact_structure": "FeB type", "contact_space_group": "Pnma", "spin": "none, so any magnetic order is left out", "terminating_element": null, "segregated_element": null, "method": "Periodic cells of alternating semiconductor and contact, each with two interfaces and its own orientation of the contact, which takes the strain. The learned potential PET-MAD chose each cell's endings and arrangement. Our DFT code then relaxed all but the semiconductor's middle in r²SCAN (PAW, 480 eV). A barrier joins r²SCAN's Fermi level to the bulk's HSE06 band edges through the electrostatic potential in that middle, with spin–orbit coupling in the valence edge. It and the interface energy are means of the cell's two interfaces. The interface energy is against the bulk semiconductor and the strained contact, whose strain energy is the learned potential's, at the chemical potentials given, which are in the middle of any range that is left free, and against the pure element for any added atoms. That with no reservoir has each cell at the potentials that favour it least, of those that the two crystals allow. A relaxation has settled once its forces are under 0.12 eV/Å and the next step promises under 0.03 eV, or once they are under 0.35 eV/Å and two steps have gained under 0.03 eV.", "check_against_measurements": {"summary": "The calculated electron barriers were compared with 84 published values, for cleanly laid metals and a few silicides on 16 semiconductors, and their difference between two semiconductors under one contact was 0.42 eV off (root mean square), or 0.38 eV without two partly finished cases. Diamond, SiC, GaN and ZnO were then set aside, as their barriers had been 0.6 to 1.2 eV off in separate checks of changing the contact, and on the other eleven it was 0.30 eV off, against 0.58 eV for predicting none, with barriers that were 0.16 eV too low on average, and nearly 0.4 eV on ZnS, ZnTe and CdTe. The difference between two contacts on one III–V crystal was worse than predicting none, and so was that between two nitrides or other such compounds on Si or Ge. On Ge, counting a later comparison, six of the seven contacts that were calculated under 0.35 eV measure 0.49 to 0.60. The ordered alloys, InAs, GaSb, AlSb, AlP, BP, BAs, BeTe, CdSe, the polar faces of CdS, compound contacts on any of these but Si and Ge, hole barriers, interface energies and the effect of changing the face are unchecked.", "properties": {"electron barrier": {"bar": "missed, with an error in a change of 0.42 eV, against a bar of 0.40 and 1.50 for predicting no change, once two partly finished cases are counted", "least_change_taken_as_resolved": "0.45 eV"}}, "failed": {"a barrier's change between two contacts on one III–V crystal": "an error in a change of 0.22 eV, against a bar of 0.40 and 0.17 for predicting no change", "a barrier's change between two nitrides or other such compounds on Si or Ge": "an error in a change of 0.36 eV, against a bar of 0.40 and 0.26 for predicting no change"}}, "notes": ["the 4f electrons of Gd are held in the core, as for a trivalent atom", "every interface is clean and at 0 K; the search lets the outer 3 to 4 Å of each crystal mix, which for a reactive metal can take up most or all of the contact, as that may be only 11 Å thick", "the search is short and can miss the lowest arrangement, and the barriers have no image lowering or band bending", "the k-mesh is shifted to leave out the zone's centre, so states at a band's very edge aren't sampled; a negative barrier means that the Fermi level lies in the band, and its size is rough", "VASP supplied the band edges' small steps from the k-mesh to the true extrema, and the spin–orbit shift", "the learned potential was given Y in place of Gd"], "caution": "Some of these results are doubtful; see the notes after them.", "electron_barrier_eV": 1.0, "hole_barrier_eV": 0.96, "hse06_band_gap_eV": 1.96, "interface_energy_J_per_m2": -0.4, "interface_energy_with_no_reservoir_J_per_m2": 0.69, "values_are": "means over the cells", "cells_without_a_result": 0, "barrier_standard_error_eV": 0.18, "barrier_standard_error_is": "from the difference between a cell's two interfaces", "chemical_potentials_against_the_elements_eV": {"Zn": -0.57, "Te": -0.57, "Gd": -0.91, "Si": -0.91}, "cells": [{"contact_face": "(100)", "contact_strains_percent": [6.2, 5.6], "area_angstrom2": 74.8, "formula": "Gd26Si18Te38Zn32", "electron_barrier_eV": 1.09, "hole_barrier_eV": 0.87, "interface_energy_J_per_m2": -0.69, "rough_electron_barriers_at_the_semiconductors_upper_and_lower_faces_from_the_field_in_its_middle_eV": [1.03, 1.15], "k_mesh": [4, 2, 1], "largest_force_eV_per_angstrom": 0.051, "relaxation_settled": true, "thickest_mixed_layer_angstrom": 2.5, "contact_atoms": 44, "contact_atoms_over_3.6_angstrom_from_the_semiconductors": 30, "structure_from_the_learned_potential": {"lattice_angstrom": [[4.324, 4.324, 0.0], [-8.647, 8.647, 0.0], [3.422, -3.784, 41.869]], "species": ["Si", "Si", "Si", "Si", "Si", "Si", "Gd", "Gd", "Gd", "Gd", "Gd", "Gd", "Te", "Te", "Te", "Te", "Zn", "Te", "Gd", "Zn", "Zn", "Zn", "Te", "Te", "Te", "Te", "Zn", "Zn", "Zn", "Zn", "Te", "Te", "Te", "Te", "Zn", "Zn", "Zn", "Zn", "Te", "Te", "Te", "Te", "Zn", "Zn", "Zn", "Zn", "Te", "Te", "Te", "Te", "Zn", "Zn", "Zn", "Zn", "Te", "Te", "Te", "Te", "Zn", "Zn", "Zn", "Zn", "Te", "Te", "Te", "Te", "Zn", "Zn", "Zn", "Zn", "Te", "Te", "Te", "Te", "Zn", "Zn", "Zn", "Gd", "Zn", "Te", "Te", "Te", "Te", "Te", "Gd", "Gd", "Gd", "Gd", "Gd", "Gd", "Si", "Si", "Si", "Si", "Si", "Si", "Gd", "Gd", "Gd", "Gd", "Gd", "Gd", "Si", "Si", "Si", "Si", "Si", "Si", "Gd", "Gd", "Gd", "Gd", "Gd", "Gd"], "cartesian_positions_angstrom": [[-5.692, 10.902, -18.34], [-2.775, 7.998, -18.319], [0.15, 5.123, -18.306], [2.626, 4.756, -17.654], [-3.145, 10.507, -17.648], [-0.22, 7.615, -17.605], [-5.411, 8.371, -16.859], [-2.389, 5.388, -16.823], [0.419, 2.559, -16.77], [-4.692, 11.858, -15.495], [-1.824, 8.978, -15.489], [1.167, 6.087, -15.452], [-4.015, 6.813, -14.746], [-6.898, 9.673, -14.555], [-1.004, 4.02, -14.435], [-3.407, 10.39, -13.138], [2.329, 4.235, -13.143], [0.016, 7.519, -12.943], [-2.549, 5.978, -12.256], [-4.52, 8.262, -12.055], [-5.975, 6.51, -11.163], [1.554, 6.591, -10.943], [2.132, 4.214, -10.222], [-2.159, 8.513, -9.958], [-6.505, 8.85, -9.973], [-2.145, 4.426, -9.727], [4.298, 4.313, -8.508], [-4.381, 8.694, -8.44], [0.147, 4.273, -8.394], [-0.104, 8.642, -8.287], [-0.003, 2.127, -6.906], [0.023, 6.438, -6.865], [-4.333, 6.523, -6.869], [-4.334, 10.847, -6.9], [-2.162, 10.809, -5.35], [2.162, 2.162, -5.35], [2.162, 6.486, -5.35], [-2.162, 6.486, -5.35], [-6.486, 8.647, -3.822], [2.162, 4.324, -3.822], [-2.162, 4.324, -3.822], [-2.162, 8.647, -3.822], [0.0, 8.647, -2.293], [-4.324, 8.647, -2.293], [4.324, 4.324, -2.293], [0.0, 4.324, -2.293], [-4.324, 6.486, -0.764], [-4.324, 10.809, -0.764], [0.0, 2.162, -0.764], [0.0, 6.486, -0.764], [2.162, 6.486, 0.764], [-2.162, 6.486, 0.764], [-2.162, 10.809, 0.764], [2.162, 2.162, 0.764], [-2.162, 4.324, 2.293], [-2.162, 8.647, 2.293], [-6.486, 8.647, 2.293], [2.162, 4.324, 2.293], [4.324, 4.324, 3.822], [0.0, 4.324, 3.822], [0.0, 8.647, 3.822], [-4.324, 8.647, 3.822], [0.0, 2.162, 5.35], [0.0, 6.486, 5.35], [-4.324, 6.486, 5.35], [-4.324, 10.809, 5.35], [-2.175, 10.864, 6.755], [2.152, 2.159, 6.942], [2.192, 6.474, 6.932], [-2.169, 6.393, 6.85], [-2.084, 8.713, 8.221], [-2.136, 4.326, 8.49], [-6.541, 8.523, 8.451], [2.226, 4.306, 8.552], [-0.087, 6.004, 9.527], [-4.212, 8.6, 9.671], [-4.271, 12.62, 10.117], [-4.403, 4.548, 10.556], [1.008, 4.545, 11.336], [-4.968, 10.38, 11.377], [-2.439, 6.98, 11.405], [0.008, 0.772, 12.684], [-5.775, 6.428, 12.732], [-2.856, 3.412, 12.82], [-3.63, 8.649, 13.672], [-0.746, 5.685, 13.683], [2.132, 2.866, 13.717], [-7.276, 7.85, 14.966], [-4.388, 4.944, 15.003], [-1.479, 2.029, 15.04], [-2.252, 7.074, 15.831], [-5.167, 9.96, 15.834], [0.6, 4.196, 15.861], [-2.616, 9.623, 16.508], [3.16, 3.824, 16.517], [0.252, 6.702, 16.519], [-4.77, 7.461, 17.576], [0.998, 1.683, 17.59], [-1.889, 4.566, 17.594], [-1.178, 8.165, 18.672], [-4.059, 11.043, 18.678], [1.708, 5.272, 18.683], [-3.345, 6.001, 19.744], [-6.222, 8.88, 19.75], [-0.46, 3.104, 19.76], [-5.851, 6.377, 20.304], [-0.085, 0.599, 20.323], [-2.971, 3.475, 20.32], [-3.687, 8.543, 21.365], [2.083, 2.76, 21.395], [-0.814, 5.644, 21.382], [-4.444, 4.917, 22.46], [-7.29, 7.792, 22.483], [-1.531, 2.021, 22.494]]}, "structure_relaxed_in_r2scan": {"lattice_angstrom": [[4.324, 4.324, 0.0], [-8.647, 8.647, 0.0], [3.383, -3.797, 41.983]], "species": ["Si", "Si", "Si", "Si", "Si", "Si", "Gd", "Gd", "Gd", "Gd", "Gd", "Gd", "Te", "Te", "Te", "Te", "Zn", "Te", "Gd", "Zn", "Zn", "Zn", "Te", "Te", "Te", "Te", "Zn", "Zn", "Zn", "Zn", "Te", "Te", "Te", "Te", "Zn", "Zn", "Zn", "Zn", "Te", "Te", "Te", "Te", "Zn", "Zn", "Zn", "Zn", "Te", "Te", "Te", "Te", "Zn", "Zn", "Zn", "Zn", "Te", "Te", "Te", "Te", "Zn", "Zn", "Zn", "Zn", "Te", "Te", "Te", "Te", "Zn", "Zn", "Zn", "Zn", "Te", "Te", "Te", "Te", "Zn", "Zn", "Zn", "Gd", "Zn", "Te", "Te", "Te", "Te", "Te", "Gd", "Gd", "Gd", "Gd", "Gd", "Gd", "Si", "Si", "Si", "Si", "Si", "Si", "Gd", "Gd", "Gd", "Gd", "Gd", "Gd", "Si", "Si", "Si", "Si", "Si", "Si", "Gd", "Gd", "Gd", "Gd", "Gd", "Gd"], "cartesian_positions_angstrom": [[-5.676, 10.906, -18.37], [-2.744, 7.999, -18.351], [0.173, 5.133, -18.349], [2.644, 4.751, -17.689], [-3.129, 10.504, -17.665], [-0.243, 7.624, -17.648], [-5.407, 8.359, -16.883], [-2.385, 5.378, -16.86], [0.431, 2.565, -16.791], [-4.695, 11.852, -15.505], [-1.828, 8.955, -15.47], [1.171, 6.102, -15.48], [-4.001, 6.798, -14.761], [-6.871, 9.674, -14.534], [-0.99, 4.05, -14.437], [-3.378, 10.387, -13.107], [2.272, 4.198, -13.141], [0.004, 7.572, -12.948], [-2.576, 6.046, -12.214], [-4.572, 8.295, -12.038], [-5.932, 6.485, -11.143], [1.539, 6.6, -10.978], [2.105, 4.223, -10.212], [-2.158, 8.517, -9.915], [-6.517, 8.837, -9.968], [-2.156, 4.408, -9.707], [4.283, 4.327, -8.517], [-4.398, 8.7, -8.438], [0.146, 4.267, -8.384], [-0.105, 8.634, -8.272], [-0.005, 2.122, -6.891], [0.021, 6.432, -6.851], [-4.337, 6.522, -6.862], [-4.334, 10.854, -6.898], [-2.162, 10.809, -5.35], [2.162, 2.162, -5.35], [2.162, 6.486, -5.35], [-2.162, 6.486, -5.35], [-6.486, 8.647, -3.822], [2.162, 4.324, -3.822], [-2.162, 4.324, -3.822], [-2.162, 8.647, -3.822], [0.0, 8.647, -2.293], [-4.324, 8.647, -2.293], [4.324, 4.324, -2.293], [0.0, 4.324, -2.293], [-4.324, 6.486, -0.764], [-4.324, 10.809, -0.764], [0.0, 2.162, -0.764], [0.0, 6.486, -0.764], [2.162, 6.486, 0.764], [-2.162, 6.486, 0.764], [-2.162, 10.809, 0.764], [2.162, 2.162, 0.764], [-2.162, 4.324, 2.293], [-2.162, 8.647, 2.293], [-6.486, 8.647, 2.293], [2.162, 4.324, 2.293], [4.324, 4.324, 3.822], [0.0, 4.324, 3.822], [0.0, 8.647, 3.822], [-4.324, 8.647, 3.822], [0.0, 2.162, 5.35], [0.0, 6.486, 5.35], [-4.324, 6.486, 5.35], [-4.324, 10.809, 5.35], [-2.175, 10.858, 6.76], [2.157, 2.162, 6.954], [2.194, 6.473, 6.933], [-2.171, 6.393, 6.849], [-2.083, 8.701, 8.192], [-2.111, 4.328, 8.462], [-6.518, 8.514, 8.448], [2.233, 4.315, 8.541], [-0.117, 6.018, 9.496], [-4.184, 8.572, 9.694], [-4.267, 12.593, 10.106], [-4.38, 4.524, 10.528], [1.036, 4.592, 11.276], [-5.026, 10.377, 11.338], [-2.496, 6.972, 11.368], [0.046, 0.783, 12.672], [-5.824, 6.423, 12.704], [-2.856, 3.404, 12.813], [-3.65, 8.672, 13.633], [-0.757, 5.696, 13.666], [2.124, 2.919, 13.708], [-7.267, 7.858, 14.977], [-4.389, 4.965, 14.99], [-1.468, 2.04, 15.054], [-2.26, 7.112, 15.833], [-5.161, 9.974, 15.846], [0.587, 4.225, 15.865], [-2.635, 9.604, 16.505], [3.164, 3.828, 16.535], [0.229, 6.699, 16.512], [-4.791, 7.435, 17.6], [0.973, 1.665, 17.617], [-1.931, 4.555, 17.605], [-1.215, 8.135, 18.696], [-4.095, 11.008, 18.703], [1.664, 5.248, 18.702], [-3.342, 6.008, 19.787], [-6.216, 8.885, 19.788], [-0.469, 3.117, 19.793], [-5.86, 6.368, 20.342], [-0.107, 0.59, 20.353], [-2.99, 3.47, 20.342], [-3.666, 8.566, 21.424], [2.095, 2.788, 21.441], [-0.79, 5.667, 21.444], [-4.422, 4.924, 22.516], [-7.285, 7.819, 22.534], [-1.539, 2.043, 22.533]]}}, {"contact_face": "(100)", "contact_strains_percent": [0.8, 0.2], "area_angstrom2": 112.2, "formula": "Gd41Si30Te56Zn48", "electron_barrier_eV": 0.92, "hole_barrier_eV": 1.04, "interface_energy_J_per_m2": -0.11, "rough_electron_barriers_at_the_semiconductors_upper_and_lower_faces_from_the_field_in_its_middle_eV": [1.28, 0.56], "k_mesh": [4, 2, 1], "largest_force_eV_per_angstrom": 0.043, "relaxation_settled": true, "thickest_mixed_layer_angstrom": 4.0, "contact_atoms": 71, "contact_atoms_over_3.6_angstrom_from_the_semiconductors": 46, "structure_from_the_learned_potential": {"lattice_angstrom": [[4.324, 8.647, 0.0], [-8.647, 8.647, 0.0], [-4.437, -1.044, 41.746]], "species": ["Si", "Si", "Si", "Si", "Si", "Si", "Si", "Si", "Si", "Si", "Gd", "Gd", "Gd", "Gd", "Gd", "Zn", "Gd", "Gd", "Gd", "Gd", "Te", "Te", "Te", "Te", "Te", "Te", "Zn", "Te", "Gd", "Gd", "Zn", "Zn", "Zn", "Zn", "Te", "Te", "Te", "Te", "Te", "Te", "Zn", "Zn", "Zn", "Zn", "Zn", "Zn", "Te", "Te", "Te", "Te", "Te", "Te", "Zn", "Zn", "Zn", "Zn", "Zn", "Zn", "Te", "Te", "Te", "Te", "Te", "Te", "Zn", "Zn", "Zn", "Zn", "Zn", "Zn", "Te", "Te", "Te", "Te", "Te", "Te", "Zn", "Zn", "Zn", "Zn", "Zn", "Zn", "Te", "Te", "Te", "Te", "Te", "Te", "Zn", "Zn", "Zn", "Zn", "Zn", "Zn", "Te", "Te", "Te", "Te", "Te", "Te", "Zn", "Zn", "Zn", "Zn", "Zn", "Zn", "Te", "Te", "Te", "Te", "Te", "Te", "Zn", "Zn", "Zn", "Zn", "Zn", "Te", "Zn", "Te", "Te", "Te", "Te", "Te", "Te", "Gd", "Gd", "Gd", "Gd", "Gd", "Gd", "Gd", "Gd", "Gd", "Gd", "Si", "Si", "Si", "Si", "Si", "Si", "Si", "Si", "Si", "Si", "Gd", "Gd", "Gd", "Gd", "Gd", "Gd", "Gd", "Gd", "Gd", "Gd", "Si", "Si", "Si", "Si", "Si", "Si", "Si", "Si", "Si", "Si", "Gd", "Gd", "Gd", "Gd", "Gd", "Gd", "Gd", "Gd", "Gd", "Gd"], "cartesian_positions_angstrom": [[1.982, 10.459, -18.162], [1.138, 3.568, -18.146], [-4.019, 13.907, -18.139], [-1.502, 8.672, -18.087], [-4.898, 7.077, -18.073], [-1.216, 4.007, -17.551], [-0.432, 10.854, -17.516], [2.197, 5.748, -17.481], [-7.295, 7.489, -17.463], [-3.819, 9.234, -17.418], [-5.159, 11.707, -16.516], [0.004, 1.38, -16.517], [-1.543, 13.484, -16.529], [0.933, 8.262, -16.522], [-2.593, 6.478, -16.378], [-3.127, 3.462, -16.057], [0.468, 4.811, -15.4], [-4.608, 15.045, -15.363], [-5.593, 8.376, -15.286], [-1.933, 9.926, -15.19], [-3.218, 12.482, -14.366], [2.769, 8.817, -14.27], [-0.789, 7.158, -13.962], [-7.149, 11.008, -13.915], [-4.577, 6.366, -13.197], [0.11, 11.173, -13.151], [-3.799, 9.071, -13.007], [-4.639, 14.723, -12.35], [-1.432, 2.229, -12.211], [-4.87, 11.63, -11.969], [-2.001, 10.48, -11.708], [-2.329, 6.531, -11.673], [-2.202, 15.107, -11.333], [2.358, 6.605, -10.517], [-6.368, 8.852, -10.191], [-2.153, 4.357, -10.118], [-2.247, 12.772, -10.025], [-2.076, 8.521, -9.927], [2.183, 9.023, -9.862], [1.988, 4.204, -9.77], [-4.349, 8.613, -8.472], [-8.456, 8.735, -8.476], [-0.024, 12.923, -8.5], [-4.339, 12.94, -8.335], [0.008, 8.689, -8.318], [-0.205, 4.324, -8.298], [-0.009, 2.16, -6.853], [0.008, 6.504, -6.873], [-0.004, 10.852, -6.873], [-4.337, 6.445, -6.959], [-4.32, 10.753, -6.884], [-4.303, 15.185, -6.948], [-6.486, 6.486, -5.35], [-6.486, 10.809, -5.35], [2.162, 6.486, -5.35], [-2.162, 2.162, -5.35], [-2.162, 6.486, -5.35], [-2.162, 10.809, -5.35], [-6.486, 8.647, -3.822], [-6.486, 12.971, -3.822], [2.162, 8.647, -3.822], [-2.162, 4.324, -3.822], [-2.162, 8.647, -3.822], [-2.162, 12.971, -3.822], [-4.324, 4.324, -2.293], [-4.324, 8.647, -2.293], [-4.324, 12.971, -2.293], [4.324, 8.647, -2.293], [0.0, 4.324, -2.293], [0.0, 8.647, -2.293], [-4.324, 6.486, -0.764], [-4.324, 10.809, -0.764], [-4.324, 15.133, -0.764], [0.0, 2.162, -0.764], [0.0, 6.486, -0.764], [0.0, 10.809, -0.764], [-2.162, 2.162, 0.764], [-2.162, 6.486, 0.764], [-2.162, 10.809, 0.764], [-6.486, 6.486, 0.764], [-6.486, 10.809, 0.764], [2.162, 6.486, 0.764], [-2.162, 4.324, 2.293], [-2.162, 8.647, 2.293], [-2.162, 12.971, 2.293], [-6.486, 8.647, 2.293], [-6.486, 12.971, 2.293], [2.162, 8.647, 2.293], [4.324, 8.647, 3.822], [0.0, 4.324, 3.822], [0.0, 8.647, 3.822], [0.0, 12.971, 3.822], [-4.324, 8.647, 3.822], [-4.324, 12.971, 3.822], [0.0, 2.162, 5.35], [0.0, 6.486, 5.35], [0.0, 10.809, 5.35], [-4.324, 6.486, 5.35], [-4.324, 10.809, 5.35], [-4.324, 15.133, 5.35], [-6.494, 6.543, 6.845], [-6.498, 10.752, 6.859], [2.143, 6.383, 6.85], [2.173, 10.944, 6.858], [-2.133, 6.684, 6.929], [-2.148, 10.599, 6.897], [2.086, 8.657, 8.237], [-1.886, 4.484, 8.361], [-2.119, 12.937, 8.261], [1.948, 4.202, 8.39], [-2.314, 8.675, 8.686], [-6.566, 8.612, 8.521], [-4.176, 4.23, 9.45], [-4.384, 13.043, 9.439], [0.023, 8.839, 9.824], [4.099, 8.472, 9.813], [0.044, 4.334, 10.744], [0.796, 11.081, 11.107], [-5.943, 8.079, 11.118], [-4.929, 14.85, 11.12], [-5.417, 11.176, 12.369], [-2.982, 6.132, 12.398], [-0.269, 0.938, 12.372], [0.457, 7.738, 12.394], [-2.042, 12.962, 12.567], [1.835, 5.156, 13.315], [-1.644, 3.516, 13.321], [-3.267, 15.575, 13.496], [-4.263, 8.617, 13.516], [-0.756, 10.404, 13.56], [2.304, 8.607, 14.682], [-7.2, 10.343, 14.725], [-1.193, 6.881, 14.736], [-3.769, 12.036, 14.785], [-4.604, 5.155, 14.807], [0.177, 4.216, 15.598], [-5.044, 14.583, 15.628], [1.09, 11.135, 15.643], [-2.449, 9.388, 15.698], [-5.882, 7.669, 15.724], [1.246, 6.384, 16.306], [-3.958, 16.765, 16.337], [-2.181, 4.645, 16.345], [-4.825, 9.832, 16.383], [-1.334, 11.561, 16.389], [-3.495, 7.212, 17.479], [-6.098, 12.404, 17.448], [-0.027, 8.944, 17.439], [-2.645, 14.134, 17.476], [-0.886, 2.028, 17.44], [0.411, 12.403, 18.59], [-6.531, 8.931, 18.6], [-0.451, 5.485, 18.575], [-3.065, 10.666, 18.603], [2.986, 7.206, 18.574], [-5.253, 6.394, 19.703], [0.807, 2.948, 19.684], [-1.785, 8.125, 19.692], [-4.394, 13.32, 19.695], [1.674, 9.862, 19.677], [-2.858, 5.952, 20.29], [-5.463, 11.139, 20.284], [0.603, 7.689, 20.285], [-2.001, 12.873, 20.292], [-0.276, 0.767, 20.285], [-4.207, 8.583, 21.403], [1.881, 5.154, 21.409], [-0.732, 10.332, 21.382], [-3.334, 15.524, 21.393], [-1.583, 3.414, 21.386], [-4.639, 5.152, 22.543], [-7.22, 10.334, 22.521], [-1.158, 6.876, 22.53], [-3.768, 12.07, 22.52], [2.302, 8.614, 22.549]]}, "structure_relaxed_in_r2scan": {"lattice_angstrom": [[4.324, 8.647, 0.0], [-8.647, 8.647, 0.0], [-4.407, -1.067, 41.859]], "species": ["Si", "Si", "Si", "Si", "Si", "Si", "Si", "Si", "Si", "Si", "Gd", "Gd", "Gd", "Gd", "Gd", "Zn", "Gd", "Gd", "Gd", "Gd", "Te", "Te", "Te", "Te", "Te", "Te", "Zn", "Te", "Gd", "Gd", "Zn", "Zn", "Zn", "Zn", "Te", "Te", "Te", "Te", "Te", "Te", "Zn", "Zn", "Zn", "Zn", "Zn", "Zn", "Te", "Te", "Te", "Te", "Te", "Te", "Zn", "Zn", "Zn", "Zn", "Zn", "Zn", "Te", "Te", "Te", "Te", "Te", "Te", "Zn", "Zn", "Zn", "Zn", "Zn", "Zn", "Te", "Te", "Te", "Te", "Te", "Te", "Zn", "Zn", "Zn", "Zn", "Zn", "Zn", "Te", "Te", "Te", "Te", "Te", "Te", "Zn", "Zn", "Zn", "Zn", "Zn", "Zn", "Te", "Te", "Te", "Te", "Te", "Te", "Zn", "Zn", "Zn", "Zn", "Zn", "Zn", "Te", "Te", "Te", "Te", "Te", "Te", "Zn", "Zn", "Zn", "Zn", "Zn", "Te", "Zn", "Te", "Te", "Te", "Te", "Te", "Te", "Gd", "Gd", "Gd", "Gd", "Gd", "Gd", "Gd", "Gd", "Gd", "Gd", "Si", "Si", "Si", "Si", "Si", "Si", "Si", "Si", "Si", "Si", "Gd", "Gd", "Gd", "Gd", "Gd", "Gd", "Gd", "Gd", "Gd", "Gd", "Si", "Si", "Si", "Si", "Si", "Si", "Si", "Si", "Si", "Si", "Gd", "Gd", "Gd", "Gd", "Gd", "Gd", "Gd", "Gd", "Gd", "Gd"], "cartesian_positions_angstrom": [[1.965, 10.455, -18.191], [1.088, 3.586, -18.15], [-4.027, 13.912, -18.144], [-1.52, 8.69, -18.089], [-4.941, 7.102, -18.095], [-1.252, 4.024, -17.581], [-0.437, 10.875, -17.534], [2.169, 5.763, -17.49], [-7.326, 7.5, -17.485], [-3.853, 9.242, -17.456], [-5.172, 11.724, -16.526], [-0.046, 1.387, -16.51], [-1.532, 13.489, -16.524], [0.913, 8.31, -16.48], [-2.634, 6.506, -16.343], [-3.092, 3.451, -15.97], [0.444, 4.831, -15.389], [-4.604, 15.031, -15.359], [-5.629, 8.432, -15.306], [-1.986, 9.914, -15.202], [-3.216, 12.483, -14.344], [2.774, 8.758, -14.209], [-0.805, 7.176, -13.899], [-7.148, 10.987, -13.968], [-4.642, 6.315, -13.266], [0.089, 11.168, -13.185], [-3.806, 8.981, -13.092], [-4.644, 14.667, -12.318], [-1.482, 2.286, -12.261], [-4.865, 11.554, -12.003], [-2.056, 10.433, -11.777], [-2.403, 6.546, -11.682], [-2.21, 15.079, -11.343], [2.356, 6.618, -10.514], [-6.353, 8.805, -10.164], [-2.165, 4.387, -10.087], [-2.212, 12.768, -10.021], [-2.05, 8.536, -9.918], [2.181, 9.032, -9.865], [2.009, 4.211, -9.745], [-4.313, 8.61, -8.475], [-8.467, 8.724, -8.492], [-0.031, 12.932, -8.487], [-4.31, 12.947, -8.355], [0.016, 8.675, -8.309], [-0.188, 4.325, -8.303], [-0.009, 2.15, -6.85], [0.011, 6.494, -6.851], [-0.0, 10.85, -6.861], [-4.33, 6.454, -6.936], [-4.317, 10.76, -6.884], [-4.3, 15.182, -6.941], [-6.486, 6.486, -5.35], [-6.486, 10.809, -5.35], [2.162, 6.486, -5.35], [-2.162, 2.162, -5.35], [-2.162, 6.486, -5.35], [-2.162, 10.809, -5.35], [-6.486, 8.647, -3.822], [-6.486, 12.971, -3.822], [2.162, 8.647, -3.822], [-2.162, 4.324, -3.822], [-2.162, 8.647, -3.822], [-2.162, 12.971, -3.822], [-4.324, 4.324, -2.293], [-4.324, 8.647, -2.293], [-4.324, 12.971, -2.293], [4.324, 8.647, -2.293], [0.0, 4.324, -2.293], [0.0, 8.647, -2.293], [-4.324, 6.486, -0.764], [-4.324, 10.809, -0.764], [-4.324, 15.133, -0.764], [0.0, 2.162, -0.764], [0.0, 6.486, -0.764], [0.0, 10.809, -0.764], [-2.162, 2.162, 0.764], [-2.162, 6.486, 0.764], [-2.162, 10.809, 0.764], [-6.486, 6.486, 0.764], [-6.486, 10.809, 0.764], [2.162, 6.486, 0.764], [-2.162, 4.324, 2.293], [-2.162, 8.647, 2.293], [-2.162, 12.971, 2.293], [-6.486, 8.647, 2.293], [-6.486, 12.971, 2.293], [2.162, 8.647, 2.293], [4.324, 8.647, 3.822], [0.0, 4.324, 3.822], [0.0, 8.647, 3.822], [0.0, 12.971, 3.822], [-4.324, 8.647, 3.822], [-4.324, 12.971, 3.822], [0.0, 2.162, 5.35], [0.0, 6.486, 5.35], [0.0, 10.809, 5.35], [-4.324, 6.486, 5.35], [-4.324, 10.809, 5.35], [-4.324, 15.133, 5.35], [-6.495, 6.56, 6.861], [-6.501, 10.743, 6.861], [2.151, 6.365, 6.862], [2.172, 10.96, 6.873], [-2.134, 6.678, 6.925], [-2.141, 10.614, 6.895], [2.104, 8.65, 8.223], [-1.892, 4.497, 8.353], [-2.119, 12.94, 8.245], [1.952, 4.19, 8.378], [-2.289, 8.683, 8.653], [-6.524, 8.622, 8.522], [-4.183, 4.258, 9.457], [-4.378, 12.995, 9.439], [0.04, 8.873, 9.802], [4.134, 8.438, 9.795], [0.049, 4.332, 10.741], [0.803, 11.077, 11.061], [-6.002, 8.072, 11.148], [-4.918, 14.831, 11.079], [-5.407, 11.163, 12.33], [-2.99, 6.131, 12.374], [-0.285, 0.933, 12.362], [0.462, 7.728, 12.368], [-2.037, 12.958, 12.529], [1.833, 5.16, 13.326], [-1.651, 3.523, 13.333], [-3.278, 15.589, 13.515], [-4.273, 8.618, 13.545], [-0.771, 10.396, 13.55], [2.285, 8.611, 14.695], [-7.202, 10.357, 14.726], [-1.203, 6.889, 14.744], [-3.788, 12.059, 14.787], [-4.621, 5.168, 14.807], [0.165, 4.217, 15.644], [-5.046, 14.597, 15.677], [1.056, 11.131, 15.691], [-2.452, 9.392, 15.745], [-5.892, 7.684, 15.777], [1.236, 6.383, 16.326], [-3.96, 16.774, 16.359], [-2.194, 4.639, 16.359], [-4.819, 9.84, 16.406], [-1.347, 11.56, 16.398], [-3.491, 7.201, 17.52], [-6.096, 12.4, 17.491], [-0.026, 8.937, 17.485], [-2.64, 14.131, 17.51], [-0.892, 2.021, 17.481], [0.409, 12.39, 18.628], [-6.528, 8.929, 18.644], [-0.455, 5.471, 18.613], [-3.055, 10.661, 18.646], [2.99, 7.205, 18.609], [-5.25, 6.386, 19.76], [0.809, 2.936, 19.746], [-1.785, 8.111, 19.752], [-4.388, 13.318, 19.752], [1.673, 9.848, 19.743], [-2.86, 5.942, 20.349], [-5.461, 11.143, 20.351], [0.601, 7.678, 20.345], [-2.003, 12.874, 20.355], [-0.277, 0.762, 20.343], [-4.212, 8.577, 21.479], [1.873, 5.15, 21.478], [-0.732, 10.335, 21.45], [-3.329, 15.524, 21.476], [-1.584, 3.413, 21.461], [-4.637, 5.146, 22.632], [-7.215, 10.321, 22.6], [-1.163, 6.854, 22.602], [-3.763, 12.088, 22.605], [2.299, 8.621, 22.618]]}}], "notes_on_the_results": {"known_limit": "Where our DFT code holds a lanthanide's 4f shell in the core, it uses pslibrary's PAW files with an added f projector. That projector was set by agreement with VASP, so a repeat in VASP isn't wholly independent. ", "notes": ["in cells 1 and 2 the two interfaces together are rich in the semiconductor's anions, as the search could choose among a face's endings and add atoms; a real contact with fewer to draw on could have another barrier", "in all of its cells the two crystals have mixed, so the interface isn't abrupt: the barrier there is that of the mixed layer found, and not of the contact's own crystal and face, and the interface energy includes the heat of that reaction, as far as this thin cell and short search let it go", "the search could add or remove atoms at the chemical potentials given, as if from a reservoir, and the interface energy includes what that gained; had the two crystals been their only source, with pure elements left over, the same cells would give 0.69 J/m², or less if those elements reacted in turn", "the calculated gap is 0.2 to 0.4 eV narrower than the measured one"]}, "run_times": ["structure search with the learned potential PET-MAD, 2 runs (114 to 175 atoms): 683 to 1,460 s each on 16 vCPUs (AMD EPYC).", "r²SCAN relaxation in our DFT code (114 atoms): 1,378 s on 16 vCPUs (Intel Xeon).", "r²SCAN single point in our DFT code (114 atoms): 396 s on 16 vCPUs (AMD EPYC).", "r²SCAN relaxation in our DFT code (175 atoms): 900 s on 60 vCPUs (AMD EPYC).", "r²SCAN single point in our DFT code (175 atoms): 685 s on 60 vCPUs (Intel Xeon)."]}